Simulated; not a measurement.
{"formula": "BiCr3(BO3)4", "space_group": "R32", "property": "relaxed structure and formation energy", "method": {"name": "r²SCAN+U (U = 1 eV on Cr)", "program": "dft", "known_error": "On oxides and halides with a U in our tests, it missed measured formation enthalpies by 0.03 eV per atom and volumes by 1% on average. Its competing phases and elements may have used any of our builds. Put on one zero, their energies agreed within 0.13 meV per atom in nine of ten, but about one magnetic run in fifty ended in another state."}, "notes": ["A learned potential took the relaxation's first steps, and DFT finished it. No distortion of lower symmetry was looked for, except any that an order of spins or orbitals brings, so the crystal may be unstable against one.", "The values with spin–orbit coupling rest on a further run, with no atom moved and the spins started along c. All the others leave it out. In our tests on four compounds of Pb, formation energies lay 0.12 eV per atom below measured enthalpies on average without the coupling, and 0.03 below with it.", "The hull is built from a list of measured and predicted phases of these elements, in the same method. Most of those were relaxed by a learned potential and then loosely by DFT, which in a few left the potential's cell as it was.", "The energies of the metals with a U, and of O₂, F₂ and Cl₂, each have a shift that is fitted to measured formation enthalpies.", "A label such as B1 counts that element's sites, in the structure's order.", "Our list of phases has no other structure of this formula, so none was compared.", "In our tests on oxides, the gap in r²SCAN with a U missed measured ones by 0.5 eV on average, and was about as often too wide as too narrow.", "With spin–orbit coupling a gap in r²SCAN+U is usually too narrow, so it needn't be nearer the real one than the gap without.", "r²SCAN+U can choose the wrong magnetic order, or give one to a crystal that really has none."], "values": {"formation_energy_eV_per_atom": -2.425, "energy_above_hull_meV_per_atom": 7, "band_gap_eV": 2.99, "gap_is_direct": false, "least_direct_gap_eV": 3.18, "density_g_per_cm3": 5.05, "volume_Å3_per_atom": 9.87, "magnetic_order": "ferromagnetic", "kind_of_order_is_decided_in_this_method": true, "net_moment_μB_per_formula_unit": 9.0, "formation_energy_with_spin_orbit_eV_per_atom": -2.399, "band_gap_with_spin_orbit_eV": 2.63, "dimensions_of_bonding": 3, "is_polar": false, "nearest_neighbours_Å": {"B–O": 1.37, "Cr–O": 1.95, "Bi–O": 2.4}, "neighbours": {"Bi": "6 O at 2.40 Å [distorted BiO₆ trigonal prism]", "Cr": "6 O (2 at 1.95, 2 at 2.00 and 2 at 2.01 Å) [CrO₆ octahedron, angles 79 to 97°]", "B1 and B2": "3 O at 1.37 to 1.38 Å", "O1 and O2": "1 B at 1.38 Å and 2 Cr at 2.00 to 2.01 Å", "O3": "1 B at 1.37 Å, 1 Cr at 1.95 Å (B–O–Cr 134°) and 1 Bi at 2.40 Å"}, "shortest_distances_of_other_pairs_Å": {"Cr–Cr": 3.1, "Bi–Cr": 3.76}, "lowest_mixture_of_other_formulas": [{"formula": "CrBO3", "space_group": "R-3c", "share_of_atoms": 0.583, "formation_energy_eV_per_atom": -2.55, "structure_is_from": "the Materials Project"}, {"formula": "Bi3B5O12", "space_group": "Pnma", "share_of_atoms": 0.333, "formation_energy_eV_per_atom": -2.239, "structure_is_from": "the Materials Project"}, {"formula": "Cr2O3", "space_group": "R-3c", "share_of_atoms": 0.083, "formation_energy_eV_per_atom": -2.375, "structure_is_from": "the Materials Project"}], "energy_above_that_mixture_meV_per_atom": 7}, "structure": {"cell": {"a": 9.535, "c": 7.522}, "sites": [["Bi", "3a", 0, 0, 0], ["Cr", "9d", 0.5562, 0, 0], ["B", "3b", 0, 0, 0.5], ["B", "9e", 0.4431, 0, 0.5], ["O", "9e", 0.5879, 0, 0.5], ["O", "9e", 0.8552, 0, 0.5], ["O", "18f", 0.03, 0.218, 0.185]], "relaxed_in": "r²SCAN+U (U = 1 eV on Cr)", "before_relaxation": {"source": "a calculated one from the Alexandria database", "space_group": "R32", "cell": {"a": 9.643, "c": 7.662}, "sites": [["Bi", "3a", 0, 0, 0], ["Cr", "9d", 0.5549, 0, 0], ["B", "3b", 0, 0, 0.5], ["B", "9e", 0.4446, 0, 0.5], ["O", "9e", 0.5888, 0, 0.5], ["O", "9e", 0.8559, 0, 0.5], ["O", "18f", 0.0281, 0.2164, 0.1838]]}}, "notes_on_the_results": {"notes": ["Through its 6 O, Bi shares corners with 6 Cr and 6 B. Through its 6 O, Cr shares edges with 2 Cr, and corners with 2 Bi and 6 B. Through its 3 O, B1 shares corners with 6 Cr. Through its 3 O, B2 shares corners with 2 Bi and 4 Cr.", "The formation energy is relative to rhombohedral Bi, Cr's fitted energy, α-rhombohedral B and O₂'s fitted energy.", "Occupations of the d shells' natural orbitals, out of 1 for each spin, with U = 1 eV on Cr: Cr, majority 0.98 × 3, 0.29 × 2 and minority 0.23, 0.22, 0.08 × 2, 0.07.", "The band gap is indirect, from the zone-boundary point k = (0, 1, 0.5) to the zone-boundary point k = (0.5, 0, 0.5). Both edges of the gap belong to the majority spin. The least direct gap within one spin lies at the zone-boundary point k = (0, 1, 0.5). Here k is in the reciprocal axes of the conventional cell."]}, "run_times": {"relaxation_and_ground_state": ["The learned potential PET-OMat, first guess at the structure, which DFT may not use (20 atoms): 11 s on 4 vCPUs (AMD EPYC).", "r²SCAN+U single point, 6 runs: from 11 s (20 atoms, 54 k-points, light settings) to 19 s (40 atoms, 3×3×3 k-mesh, spin-polarised, light settings) on 4 vCPUs (AMD EPYC), summing to 93 s.", "r²SCAN+U single point, 12 runs (spin-polarised): from 11 s (40 atoms, 3×3×3 k-mesh, light settings) to 69 s (40 atoms, 128 k-points) on 16 vCPUs (AMD EPYC), summing to 4.6 min.", "r²SCAN+U relaxation, 2 runs (20 atoms, spin-polarised): 12 s (54 k-points, 6 steps) and 57 s (256 k-points, 5 steps) on 16 vCPUs (AMD EPYC).", "r²SCAN+U single point with band energies, 3 runs (20 atoms, 256 k-points, spin-polarised): from 15 s (bands at 12 k-points) to 27 s (bands at 64 k-points) on 16 vCPUs (AMD EPYC), summing to 63 s.", "r²SCAN+U single point with band energies (20 atoms, 28 k-points, bands at 14 k-points, spin-polarised): 22 s on 4 vCPUs (AMD EPYC).", "r²SCAN+U+SOC single point with band energies, 2 runs (20 atoms, 28 k-points): 61 s (bands at 14 k-points) and 3.0 min (with a search for the band edges over many further k-points) on 16 vCPUs (AMD EPYC).", "Together these used 3.0 vCPU-hours."]}}